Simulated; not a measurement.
{"formula": "CsRbVS3", "space_group": "C2/m", "property": "refractive index and optical absorption", "method": {"name": "r²SCAN+rVV10 by independent particles, moved to HSE06's gap, without excitons, local fields, phonons or spin–orbit coupling", "program": "dft", "known_error": "In our tests on 54 crystals with direct gaps over 1.2 eV, it missed the refractive index measured below the gap by 3% on average, while Abbe numbers were about a quarter too high, and absorption near the edge was often only half the measured."}, "notes": ["The onsets share the error of HSE06's gap. We have no test on such crystals, and in our tests on other compounds of early transition metals HSE06 was usually wider than the measured gap, mostly an edge of absorption, by 0.4 to 1.0 eV.", "Coordinates of k are in the reciprocal axes of the conventional cell."], "caution": "Some of these results are doubtful; see the notes after them.", "values": {"refractive_index_at_long_wavelengths": 2.09, "electronic_permittivity": 4.37, "refractive_index_at_589_nm": 2.27, "refractive_index_at_589_nm_by_polarisation": {"along b": 2.03, "at 13° from a": 2.26, "at 50° from c": 2.51}, "birefringence_at_long_wavelengths": 0.295, "birefringence_at_589_nm": 0.482, "abbe_number": null, "onset_of_direct_absorption_at_1_per_μm_eV": 2.16, "onset_above_band_gap_eV": 0.14, "onset_of_direct_absorption_at_10_per_μm_eV": 3.51, "direct_absorption_at_589_nm_per_μm": 0, "efficiency_of_an_ideal_solar_cell_0.5_μm_thick_by_direct_absorption_percent": 12.8}, "structure": {"cell": {"a": 13.49, "b": 7.053, "c": 9.813, "beta": 127.01}, "sites": [["Cs", "4i", 0.2077, 0, 0.8191], ["Rb", "4i", 0.4192, 0, 0.6483], ["V", "4i", 0.108, 0, 0.1674], ["S", "4g", 0, 0.2478, 0], ["S", "4i", 0.1107, 0, 0.3877], ["S", "4i", 0.2926, 0, 0.236]], "relaxed_in": "r²SCAN+rVV10", "starting_structure": "a calculated one from the Open Quantum Materials Database"}, "ground_state": {"method": "r²SCAN+rVV10", "program": "dft", "energy_above_hull_meV_per_atom": 0, "magnetic_order": "none"}, "notes_on_the_results": {"notes": ["Every transition is moved up by 1.17 eV, which makes the least direct gap 2.15 eV, as in HSE06. The band gap in HSE06 is 2.02 eV, and without phonons nothing is absorbed between the two.", "The transition across r²SCAN+rVV10's least direct gap, at a point near k = (0.01, 0.44, −0.03), is forbidden or nearly so: its Kane energy 2|p|²/m is under 0.01 eV. The first transition at that point whose mean Kane energy is 1 eV or more lies 2.93 eV higher.", "Some polarisation reaches 1 per μm at 2.15 eV, and at 2.72 eV all of them do, a spread of 0.56 eV. The first polarisation lies perpendicular to the ab plane and the last along b, 90° apart. In between, the strongest absorption falls back to 0.59 per μm, at 2.40 eV.", "Up to 9 eV, the mean ε₂, smoothed by 0.1 eV, has peaks of 1.1 at 2.9 eV, 6.0 at 3.9 eV, 5.6 at 4.5 eV and 4.2 at 6.1 eV.", "The mean index rises by 0.1636 from 656 to 486 nm, for an Abbe number of 7.8, which doesn't count, since the crystal absorbs at or near those wavelengths.", "Sunlight (AM1.5G) offers 14.1 mA/cm² above the band gap of 2.02 eV, of which a film 500 nm thick on a mirror, with no reflection at its front, absorbs 8.2 by direct transitions. With only the radiative loss of a perfect absorber with that gap, a film's efficiency would be 12.8%. That is as uncertain as the absorption near the edge.", "The shift exceeds the gap that it corrects, so the strength of the absorption near the edge is uncertain.", "The remaining notes are on the crystal's structure and ground state.", "The crystal's relaxation began in space group P-1 with 12 atoms in the primitive cell, and ended within 0.03 Å of the higher symmetry of space group C2/m.", "At its size, the gap in r²SCAN+rVV10 is typically 20 to 40% too narrow, by our tests, and can be under half the real one."]}, "run_times": {"this_property": ["HSE06 single point with band energies (12 atoms, 48 k-points, bands at 5 k-points): 27 s on 32 vCPUs (Intel Xeon).", "r²SCAN+rVV10 single point with independent-particle optics (12 atoms, 100 k-points, 125 bands, k·p interpolation between the k-points): 48 s on 16 vCPUs (Intel Xeon).", "r²SCAN+rVV10 single point with independent-particle optics (12 atoms, 100 k-points, 1 k-point for the optics, 30 empty bands): 15 s on 16 vCPUs (AMD EPYC).", "Together these used 31 vCPU-minutes."]}}